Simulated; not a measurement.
{"formula": "Na2InPuBr6", "space_group": "R3", "property": "relaxed structure and formation energy", "method": {"name": "r²SCAN+U (U = 1 eV on Pu)", "program": "dft", "known_error": "On 18 oxides and halides of Np and Pu in our tests, each left out of the fit of its elements' energies, it missed measured formation enthalpies by 0.04 eV per atom on average, but, partly against estimated enthalpies, it put some halides 0.05 to 0.27 too low."}, "notes": ["A learned potential took the relaxation's first steps, and DFT finished it. No distortion of lower symmetry was looked for, except any that an order of spins or orbitals brings, so the crystal may be unstable against one.", "The values with spin–orbit coupling rest on a further run, with no atom moved and the spins started along c. All the others leave it out.", "The hull is built from a list of measured and predicted phases of these elements, in the same method. Most of those were relaxed by a learned potential and then loosely by DFT, which in a few left the potential's cell as it was.", "The energies of the metals with a U, and of O₂, F₂ and Cl₂, each have a shift that is fitted to measured formation enthalpies.", "The density takes Pu's mass number as 244.", "A label such as Na1 counts that element's sites, in the structure's order.", "The formation energy is relative to bcc Na, tetragonal In, Pu's fitted energy and solid Br₂.", "Our list of phases has no other structure of this formula, so none was compared.", "The moments on plutonium are the spins alone, without the orbital moment, which opposes the spin and is usually as large or larger. The real moments on plutonium, and their order, may be quite different, or they may vanish. With five 5f electrons plutonium's real moment is about 1 μB at most, and with six it is zero, so a larger spin here doesn't mean a larger real moment.", "Plutonium has no stable isotope, so this crystal is radioactive.", "The formation energy isn't corrected for spin–orbit coupling.", "In our tests on NpO₂ and PuO₂, the gap in r²SCAN+U was 0.9 to 1.4 eV too narrow (against the measured gaps in McCleskey et al., J. Appl. Phys. 113, 013515, 2013).", "r²SCAN+U can choose the wrong magnetic order, or give one to a crystal that really has none."], "caution": "Some of these results are doubtful; see the notes after them.", "values": {"formation_energy_eV_per_atom": -1.651, "energy_above_hull_meV_per_atom": 18, "band_gap_eV": 1.67, "gap_is_direct": false, "least_direct_gap_eV": 1.7, "density_g_per_cm3": 4.31, "volume_Å3_per_atom": 34.1, "magnetic_order": "ferromagnetic", "kind_of_order_is_decided_in_this_method": false, "net_moment_μB_per_formula_unit": 5.0, "band_gap_with_spin_orbit_eV": 1.76, "dimensions_of_bonding": 3, "is_polar": true, "nearest_neighbours_Å": {"Pu–Br": 2.9, "Na–Br": 2.93, "In–Br": 3.2}, "neighbours": {"Na1": "6 Br (3 at 2.93 and 3 at 3.02 Å) [NaBr₆ octahedron, angles 82 to 96°]", "Na2": "6 Br (3 at 2.96 and 3 at 3.07 Å) [NaBr₆ octahedron, angles 77 to 99°]", "In": "6 Br (3 at 3.20 and 3 at 3.40 Å) [InBr₆ octahedron, angles 78 to 107°]", "Pu": "6 Br at 2.90 Å [PuBr₆ octahedron, angles 83 to 97°]", "Br1": "1 Pu at 2.90 Å, 2 Na at 2.96 and 3.02 Å and 1 In at 3.40 Å", "Br2": "1 Pu at 2.90 Å, 2 Na at 2.93 and 3.07 Å and 1 In at 3.20 Å"}, "shortest_distances_of_other_pairs_Å": {"Na–Pu": 3.99}, "lowest_mixture_of_other_formulas": [{"formula": "NaBr", "space_group": "Fm-3m", "share_of_atoms": 0.4, "formation_energy_eV_per_atom": -1.807, "structure_is_from": "the Materials Project"}, {"formula": "PuBr3", "space_group": "C2/m", "share_of_atoms": 0.4, "formation_energy_eV_per_atom": -1.983, "structure_is_from": "the Materials Project"}, {"formula": "InBr", "space_group": "Cmcm", "share_of_atoms": 0.2, "formation_energy_eV_per_atom": -0.765, "structure_is_from": "the Materials Project"}], "energy_above_that_mixture_meV_per_atom": 18}, "structure": {"cell": {"a": 7.564, "c": 20.65}, "sites": [["Na", "3a", 0, 0, 0], ["Na", "3a", 0, 0, 0.486], ["In", "3a", 0, 0, 0.1966], ["Pu", "3a", 0, 0, 0.6793], ["Br", "9b", -0.0018, 0.3422, 0.4172], ["Br", "9b", 0.0188, 0.6179, 0.2554]], "relaxed_in": "r²SCAN+U (U = 1 eV on Pu)", "before_relaxation": {"source": "a calculated one from the Alexandria database", "space_group": "R3", "cell": {"a": 7.602, "c": 21.105}, "sites": [["Na", "3a", 0, 0, 0], ["Na", "3a", 0, 0, 0.4871], ["In", "3a", 0, 0, 0.1938], ["Pu", "3a", 0, 0, 0.6795], ["Br", "9b", 0.0036, 0.3484, 0.418], ["Br", "9b", 0.0245, 0.6282, 0.2576]]}}, "notes_on_the_results": {"notes": ["Through its 6 Br, Na1 shares a face with 1 In, edges with 3 Pu, and corners with 6 Na (Na–Br–Na 129 to 146°) and 3 In. Through its 6 Br, Na2 shares a face with 1 Pu, edges with 3 In, and corners with 6 Na (Na–Br–Na 129 to 146°) and 3 Pu. Through its 6 Br, In shares a face with 1 Na, edges with 3 Na, and corners with 3 Na and 6 Pu. Through its 6 Br, Pu shares a face with 1 Na, edges with 3 Na, and corners with 3 Na and 6 In.", "The magnetic order is undecided, since the lowest states are too close to rank with confidence. The spins lie 7.6 Å or more apart and hardly couple, so they would be paramagnetic at all but the lowest temperatures.", "The gap depends on the order: in r²SCAN+U and on the same k-points, another state, with opposed spins and no net moment, has a gap that is 0.07 eV wider.", "An order of the f orbitals strains the crystal by up to 0.2% and shifts atoms by up to 0.04 Å, which is averaged out in the structure that is given. Before that averaging, Pu has 6 Br (3 at 2.89, 1 at 2.90 and 2 at 2.91 Å).", "Occupations of the f shells' natural orbitals, out of 1 for each spin, with U = 1 eV on Pu: Pu, majority 1.00 × 2, 0.99 × 3, 0.07 × 2 and minority 0.04 × 2, 0.03, 0.01 × 3, 0.00. These 5f orbitals are found without spin–orbit coupling, which would mix them, so the real states are combinations of them.", "The electrons with a U may settle in several states, and this is the lowest that a search found in this cell. The orbitals with a U have less symmetry than the starting structure, and the atoms were free to follow.", "The band gap is indirect, from the zone-boundary point k = (0, 0, 1.5) to the zone-boundary point k = (0, 0.5, 1). Both edges of the gap belong to the majority spin. The least direct gap within one spin lies at the zone-boundary point k = (0, 0, 1.5). Here k is in the reciprocal axes of the conventional cell."]}, "run_times": {"relaxation_and_ground_state": ["The learned potential PET-OMat, first guess at the structure, which DFT may not use (10 atoms): 8 s on 4 vCPUs (Intel Xeon).", "r²SCAN+U single point, 13 runs (10 atoms, spin-polarised): from 56 s (3×3×3 k-mesh, light settings) to 8.6 min (3×3×3 k-mesh) on 4 vCPUs (Intel Xeon), summing to 27 min.", "r²SCAN+U single point, 7 runs (20 atoms, 18 k-points, spin-polarised, light settings): 11 to 54 s each on 16 vCPUs, summing to 3.6 min.", "r²SCAN+U search for the lowest filling of the orbitals, 3 runs (10 atoms, spin-polarised, light settings): from 48 s (8 k-points) to 2.5 min (2×2×2 k-mesh) on 4 vCPUs (Intel Xeon), summing to 5.3 min.", "r²SCAN+U relaxation, 6 runs (spin-polarised): from 1.7 min (10 atoms, 3×3×3 k-mesh, 2 steps) to 12 min (20 atoms, 72 k-points, 2 steps) on 16 vCPUs, summing to 32 min.", "r²SCAN+U single point with band energies, 3 runs (10 atoms, spin-polarised): from 15 s (3×3×3 k-mesh, bands at 16 k-points) to 2.4 min (144 k-points, bands at 125 k-points) on 16 vCPUs, summing to 3.4 min.", "r²SCAN+U+SOC single point with band energies (10 atoms, 3×3×3 k-mesh, bands at 16 k-points): 5.5 min on 16 vCPUs (Intel Xeon).", "Together these used 14 vCPU-hours."]}}